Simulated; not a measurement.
{"formula": "La5AlTe4", "space_group": "I4/m", "property": "plasma frequency and Fermi velocity", "method": {"name": "r²SCAN+rVV10", "program": "The DFT code and BoltzTraP2 26.3.1", "known_error": "In our tests on 28 metals, its plasma frequencies missed the measured ones by 13% in the median and were mostly too high, most of all in the magnets Fe and FeSn, at 1.7 and 2.6 times the measured."}, "notes": ["BoltzTraP2 interpolated the bands from 282 irreducible k-points. The sums over the Fermi surface are at 300 K, without spin–orbit coupling. The plasma frequency is Drude's, unscreened. All electrons are taken to have one mean free path λ, which isn't calculated. Correlations that make electrons heavier are left out."], "structure": {"cell": {"a": 10.232, "c": 6.456}, "sites": [["La", "2a", 0, 0, 0], ["La", "8h", 0.2097, 0.4025, 0], ["Al", "2b", 0, 0, 0.5], ["Te", "8h", 0.0966, 0.6974, 0]], "relaxed_in": "r²SCAN+rVV10", "starting_structure": "a calculated one from the Alexandria database"}, "values": {"plasma_frequency_eV": 2.92, "rms_fermi_velocity_1e5_m_per_s": 5.02, "resistivity_times_mean_free_path_1e-16_ohm_m2": 29.5, "lowest_plasma_frequency_eV": 2.75, "highest_plasma_frequency_eV": 3.24, "resistivity_times_mean_free_path_along_best_axis_1e-16_ohm_m2": 24.1, "resistivity_times_mean_free_path_along_worst_axis_1e-16_ohm_m2": 33.2}, "ground_state": {"method": "r²SCAN+rVV10", "program": "dft", "energy_above_hull_meV_per_atom": 16, "magnetic_order": "none"}, "notes_on_the_results": {"notes": ["The plasma frequency is 2.75 eV in the ab plane and 3.24 along c, with a root mean square of 2.92. On their own k-mesh, these sums have 0.44 states per eV and atom at the Fermi level.", "The resistivity times λ is 33.2 × 10⁻¹⁶ Ω m² in the ab plane and 24.1 along c, with a harmonic mean of 29.5."]}, "run_times": {"this_property": ["r²SCAN+rVV10 single point with band energies, 5 runs (10 atoms, 160 k-points): from 17 s (bands at 42 k-points) to 46 s (bands at 320 k-points) on 16 vCPUs (AMD EPYC), summing to 2.4 min.", "BoltzTraP2, band interpolation and Boltzmann transport, 3 runs (10 atoms, 8 bands): from 3 s (42 irreducible k-points) to 3 s (282 irreducible k-points) on 4 vCPUs (AMD EPYC), summing to 9 s.", "Together these used 38 vCPU-minutes."]}}